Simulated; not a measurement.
{"formula": "In2Ti2O7", "space_group": "C2/m", "property": "point defect", "of": {"defect": "Mg on In's site"}, "method": {"name": "DD-RSH-CAM supercell at one k-point, with the atoms held where r²SCAN left them after a search in PBEsol, and corrected for its size", "program": "VASP 6.6.1, with our DFT code for the band gap and the permittivities, and pydefect 0.10.1 for the correction", "known_error": "Four deep acceptors' levels were 0.4 to 1.2 eV deeper than measured."}, "notes": ["Charges from +3 to −1 were calculated, in a supercell of 66 atoms whose images lie 10.4 Å apart. There, at one mean-value k-point, away from Γ, VASP relaxed 15 defect structures with PBEsol, and then, with r²SCAN, the best at each charge that the defect held. A relaxation stops, often at its first step in the second functional, once it is predicted to gain under 4 meV more in the first or 8 meV in the second, and that gain is counted. One that runs out of steps may have up to 50 meV left. The size correction (after Kumagai and Oba) uses a static permittivity of 10.6 to 18.1 by axis.", "Only the nearest neighbours are listed, so longer bonds may be left out.", "The remaining notes are on the crystal's structure and ground state.", "In a wide-gap oxide of Ti, V, Nb, Ta, Mo or W, the gap in r²SCAN is typically 0 to 15% below the measured edge of absorption, by our tests."], "caution": "Some of these results are doubtful; see the notes after them.", "structure": {"cell": {"a": 6.493, "b": 9.064, "c": 5.208, "beta": 100.72}, "sites": [["In", "4g", 0, 0.3117, 0], ["Ti", "4i", 0.2501, 0, 0.3994], ["O", "2c", 0, 0, 0.5], ["O", "4i", 0.429, 0, 0.7271], ["O", "8j", 0.2322, 0.1699, 0.2062]], "relaxed_in": "r²SCAN", "starting_structure": "a calculated one, made by putting other elements into a structure from the Materials Project or the Crystallography Open Database and relaxing it with the learned potential PET-OMat"}, "values": {"host_band_gap_eV": 6.15, "stable_charges": null, "transition_levels": [{"charges": "+2/0", "above_valence_band_eV": null, "below_conduction_band_eV": null}, {"charges": "0/-1", "above_valence_band_eV": 2.01, "below_conduction_band_eV": 4.14}]}, "ground_state": {"method": "r²SCAN", "program": "our DFT code", "energy_above_hull_meV_per_atom": 33, "magnetic_order": "none"}, "notes_on_the_results": {"notes": ["VASP then ran DD-RSH-CAM on five of the defect's structures and on the perfect cell, with the atoms held. Those are the states that were stable in r²SCAN or might become so, and the hybrid hasn't tested any other charge. The valence-band top is the perfect cell's highest level, moved by r²SCAN's step from its k-point to the true top, and the gap of 6.1 eV is DD-RSH-CAM's by our DFT code. DD-RSH-CAM's share of exact exchange falls from 100% at short range to 24% at long range, which is the inverse of the crystal's electronic permittivity, and is half way between at 0.4 Å. Where a band edge is made of d levels whose shell isn't full, DD-RSH-CAM's gap can be far too wide: by 1 to 3 eV in the monoxides from MnO to NiO (Liu et al., 2020, J. Phys.: Condens. Matter 32, 015502). In our tests it is 0.7 eV too wide in TiO₂, whose shell is empty, and in LiCoO₂, whose cobalt has no moment, it is 6.5 eV where HSE06 gives 4.2.", "The study in r²SCAN has these doubts. The closed shell at a charge of +1 came out unstable beside a stable open one, from whose structure it wasn't started. So a lower form or spin of it may have been missed, and its energy and levels aren't settled. By this method a hole also traps itself in the perfect crystal, by 0.47 eV, so no more than the rest of its depth binds it to the defect. The hybrid ran only on its structures, so a level beside a charge of +1 isn't settled here either.", "As the Fermi level rises through the gap, the defect's charge seems to go from +2 to 0, then −1. (+2/0) isn't settled, and came out 1.77 eV above the valence-band top and 4.37 eV below the conduction-band bottom. It takes more than one electron at once (negative U), and there the charge +1 lies 0.45 eV higher. (0/−1) lies 2.01 eV above the valence-band top and 4.14 eV below the conduction-band bottom.", "Counting from the valence-band top, the study from r²SCAN's energies, in HSE06's gap of 4.9 eV, has (+2/0) at 0.75 eV; (0/−1) at 1.01 eV. That puts (+2/0) 4.12 eV and (0/−1) 3.85 eV below HSE06's conduction-band bottom. That study's energy at a charge of 0 isn't plain r²SCAN's, whose self-interaction tends to spread a carrier. The trapped hole's energy is taken from its orbital, as calculated in the same structure without that carrier. Not all of that study's levels are settled.", "At a charge of −1, it has 6 O at 2.07 to 2.18 Å, where In had 6 O at 2.12 to 2.21 Å. At a charge of 0, with one unpaired electron and 70% of the atoms' spin on one O, it has 5 O at 2.04 to 2.17 Å, where In had 6 O at 2.12 to 2.21 Å (of which 1 O is now 2.76 Å away). At a charge of +2, with one unpaired electron and 95% of the atoms' spin on two O, it has 6 O at 1.94 to 2.16 Å, where In had 6 O at 2.12 to 2.21 Å, and lies 0.5 Å off the site, and one O atom has moved 1.3 Å off its site, and two O have formed a bond of 1.34 Å.", "At a charge of +2, DD-RSH-CAM leaves a force of 2.4 eV/Å, net of any in the perfect cell, on an atom, so that state might gain up to some tenths of an eV by relaxing. With self-interaction taken out, the study in r²SCAN traps a hole 1.01 eV from the valence-band top, at a charge of 0. Methods can differ by half an eV or more on such a carrier, even on one structure."]}, "run_times": {"this_property": ["Our DFT code, r²SCAN DFPT permittivity and Born charges with their ground state (11 atoms, 64 k-points, further k-points of its own for the field's response): 13 s on 16 vCPUs (Intel Xeon).", "Our DFT code, RPA@r²SCAN dielectric matrix at one q-point with its ground state (11 atoms, 3 k-points, 628 empty bands, 150 eV screening cutoff): 12 s on 16 vCPUs (AMD EPYC).", "Our DFT code, DD-RSH-CAM single point (11 atoms, 36 k-points): 25 s on 16 vCPUs (AMD EPYC).", "Our DFT code, DD-RSH-CAM's screened stand-in single point with band energies (11 atoms, 36 k-points, bands at 5 k-points): 57 s on 16 vCPUs (AMD EPYC).", "Our DFT code, r²SCAN single point (11 atoms, 64 k-points): 7 s on 4 vCPUs (AMD EPYC).", "Our DFT code, HSE06 single point with band energies (11 atoms, 36 k-points, bands at 5 k-points): 35 s on 16 vCPUs (AMD EPYC).", "Our DFT code, r²SCAN single point with band energies (11 atoms, 144 k-points, bands at 4 k-points): 9 s on 4 vCPUs (AMD EPYC).", "Our DFT code, r²SCAN DFPT Γ-point phonons, permittivity and Born charges with their ground state (11 atoms, 64 k-points, further k-points of its own for the field's response): 20 s on 16 vCPUs (AMD EPYC).", "pydefect, finite-size charge corrections, 26 runs: 1 to 3 s each on 4 vCPUs, summing to 62 s.", "Its runs, timed or not, include those on the perfect crystal, and the semilocal search for the defect's structures."]}}